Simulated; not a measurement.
{"step": "CH3CHCH3* → CH3CHCH2* + H*", "face": "TiN(100)", "about": "Part of a network of reactions for the thermal atomic layer deposition of TiN on itself. The slab was cut from the crystal at rev-vdW-DF2's lattice (a = 4.230 Å), and is 6.4 Å thick, with its lowest 50% of atoms held and N and Ti outermost. In rev-vdW-DF2 it had the lowest surface energy of 6 endings with the film's own formula, of 6 low-index faces that aren't polar, each in its smallest cell. In rev-vdW-DF2's tests of this slab with Cl, CO and an adatom, a finer k-mesh than the energies' moved an energy of adsorption by up to 0.03 eV (1.4%), a wider cell (where the site was the same) by 0.010 eV (0.5%), and more held layers by 0.12 eV (6.2%), where the percentages are of those energies' mean size. Its low work function can bring the program's warning of density in the vacuum, but 7.5 Å more vacuum moved the energies of NH₃, NH₂ and Br by under 0.001 eV (0.1% of their binding). Vibrations are taken on a rigid slab, so by the reduced mass the stretch of a bond to one of its N, other than H's, can be a quarter or more too low.", "method": "Plane-wave PAW DFT in our DFT code. rev-vdW-DF2 made the structures and vibrations, from starts that learned potentials proposed, and r²SCAN+rVV10, optB88-vdW and RPBE are single points on those structures. optB88-vdW is close kin to rev-vdW-DF2, so their agreement shows little, and RPBE has no dispersion, so it binds large fragments too weakly. A star marks what is adsorbed. Each fragment is alone in its cell on a clean face, where a film that grows is crowded and rough. Energies are electronic, with no zero-point energy unless they say so. The slab is Ti48N48, with its lowest 48 atoms held, in a cell of 1.07 nm² by 25 Å, with a dipole correction. Its k-mesh is 2×2 shifted for structures and 3×3 for energies, which are extrapolated from a Gaussian smearing of 0.2 eV. Each energy had a search for lower electronic states. rev-vdW-DF2's also tested for a magnet, and the other methods have spin only where it found one. Wavenumbers are with the slab held still, so by the reduced mass the stretch of a bond to one of its atoms is too low, by up to about half where that atom is much the lighter. Reactants and products are each at their lowest found, and apart, from runs that aren't among those timed here. Atoms count as bonded within 1.22 times the sum of their covalent radii plus 0.1 Å, and hollows of different stacking aren't told apart.", "search": "The learned potential PET-MAD began 18 scans and 40 guesses with the bonds half made, and refined the lowest, which it also tried at 24 other places. Another learned potential climbed from 32 copies of the lowest tops. DFT tried 3 of the lowest paths, and a lower one may exist. Moves between sites and conformers are taken to be faster than the step. One calculator jumped between all these structures, which is the likely cause of any warning on its trajectory's energy.", "known_errors": ["Against 15 barriers of small molecules on Ru, Rh, Ir and NiAl, derived from measurements (three are those of functionals that match molecular beams, one of them RPBE), the mean absolute error was 0.41 eV (46% of the mean size) in rev-vdW-DF2, 0.50 (55%) in r²SCAN+rVV10, 0.35 (39%) in optB88-vdW and 0.16 (18%) in RPBE. On average rev-vdW-DF2 put the 7 from the gas 0.56 eV (77%) too low, the 5 splittings on the surface 0.29 eV (31%) too low and the 3 recombinations 0.28 eV (22%) too high. In rev-vdW-DF2, 29 differences between them of over 0.2 eV (0.87 on average) were 58% off, and 86% had the right sign. So rev-vdW-DF2 missed our pass mark (0.2 eV and 25%, with differences under 50% off and 85% right in sign). RPBE met it. Trends between faces are barely tested. No measured case had a halogen, a precursor or a large ligand, or was on Mo or a silicide.", "A random 162 steps were searched again on PET-MAD alone, about three times as hard and from another seed. In rev-vdW-DF2 its top was over 0.1 eV lower (about 14% of a typical barrier) in 24, and that much higher in 11. Only 10 of the lower ones were converged saddles that lead to the products, and those were at most 0.5 eV lower.", "As a test of the program alone, VASP made r²SCAN+rVV10 single points on the same structures for 1099 steps of smaller fragments without spin. Its barriers differed from our DFT code's by a mean 0.004 eV (0.6% of their mean size), and by at most 0.03."], "outcome": "The top is a saddle that was converged on DFT's forces, with a negative curvature along its mode. DFT relaxations from its two sides gave the structures before and after it. Those could stop at 0.05 eV/Å, so either may be a shelf and no true minimum.", "top_above_the_reactants_eV": {"rev-vdW-DF2": 1.22, "r²SCAN+rVV10": 1.35, "optB88-vdW": 1.22, "RPBE": 1.29, "range": "0.13 eV, 10% of their mean size (0.13 eV without RPBE)"}, "reaction_energy_eV": {"rev-vdW-DF2": 0.74, "r²SCAN+rVV10": 0.8, "optB88-vdW": 0.7, "RPBE": 0.76, "range": "0.10 eV, 13% of their mean size (0.10 eV without RPBE)", "signs": "agree"}, "rates": {"about": "By transition-state theory, at kT/h over the highest in free energy of the top and the two sides, with no tunnelling, diffusion or count of equivalent paths. Where two fragments meet, a constant is per site, and is to be multiplied by both coverages. The adsorbate's atoms vibrate harmonically on a rigid slab, with imaginary modes and those under 50 cm⁻¹ raised to that, which understates the entropy of what is loosely bound.", "°C": [200, 300, 400], "forward": {"rev-vdW-DF2_zero_point_change_to_the_top_eV": -0.15, "rev-vdW-DF2_prefactor_over_the_top_at_300_°C_per_s": "1.2e+13", "log10_rate_constant_per_s": {"rev-vdW-DF2": [1.7, 3.7, 5.2], "r²SCAN+rVV10": [0.3, 2.6, 4.2], "optB88-vdW": [1.7, 3.7, 5.2], "RPBE": [0.9, 3.1, 4.6], "range": [1.4, 1.1, 1.0], "range_without_RPBE": [1.4, 1.1, 1.0]}}, "backward": {"rev-vdW-DF2_zero_point_change_to_the_top_eV": -0.03, "rev-vdW-DF2_prefactor_over_the_top_at_300_°C_per_s": "1.9e+12", "log10_rate_constant_per_s": {"rev-vdW-DF2": [7.6, 8.4, 9.0], "r²SCAN+rVV10": [6.9, 7.8, 8.5], "optB88-vdW": [7.1, 8.0, 8.7], "RPBE": [6.9, 7.9, 8.5], "range": [0.7, 0.6, 0.5], "range_without_RPBE": [0.7, 0.6, 0.5]}}}, "in_rev-vdW-DF2": {"apart": {"CH3CHCH3*": "C to 1 Ti", "CH3CHCH2*": "no bond to the slab", "H*": "H to 1 Ti"}, "along_the_path": {"before": {"eV_against_the_top_on_the_structures_mesh": -1.21, "parting_C1–H2_Å": 1.11, "bonded": "C to 1 Ti"}, "top": {"eV_against_the_top_on_the_structures_mesh": 0.0, "parting_C1–H2_Å": 1.77, "bonded": "H to 1 Ti; C to 1 Ti"}, "after": {"eV_against_the_top_on_the_structures_mesh": -0.56, "parting_C1–H2_Å": 3.08, "bonded": "H to 1 Ti"}}, "at_the_top": {"bonds_to_the_slab_Å": {"H2–Ti(s)": [1.84], "C5–Ti(s)": [2.61]}, "own_bonds_Å": {"C1–C5": 1.38, "C5–C7": 1.51}, "bader_charge_e": -0.51, "bader_charges_e": {"C1": -0.01, "C5": -0.15, "C7": 0.03}, "work_function_eV": {"clean": 3.17, "with_it": 3.38}, "d_band_centre_of_the_bonded_atoms_when_clean_eV": 0.79, "largest_move_of_a_slab_atom_Å": 0.14, "wavenumbers_cm-1": "618i 64 94 125 144 176 244 379 408 485 702 817 892 931 969 991 1135 1221 1335 1340 1396 1417 1450 1540 2813 2928 2981 3011 3039 3124", "structure_Å": "C1 0.00 0.00 2.90; H2 -1.02 0.95 1.81; H3 -0.71 -0.82 2.83; H4 -0.26 0.79 3.61; C5 1.31 -0.18 2.52; H6 1.63 -1.19 2.21; C7 2.37 0.83 2.88; H8 2.21 1.80 2.35; H9 3.38 0.47 2.64; H10 2.35 1.09 3.95; Ti(s) -1.25 1.10 -0.01; Ti(s) 1.25 -0.56 -0.06"}}, "run_times": ["a search for a fragment's poses with the learned potential PET-MAD (106 atoms): 278 s on 16 vCPUs (AMD EPYC).", "a search for a step's saddles with the learned potential PET-MAD (106 atoms): 1,335 s on 16 vCPUs (AMD EPYC).", "rev-vdW-DF2 search for a saddle and its ends in our DFT code, with the learned potential PET-MAD choosing the steps (106 atoms): 984 s on 16 vCPUs (AMD EPYC).", "rev-vdW-DF2 relaxation of a slab in our DFT code (96 atoms): 72 s on 16 vCPUs (Intel Xeon).", "rev-vdW-DF2 single point on a slab in our DFT code, with a search for lower electronic states, 3 runs (96 to 106 atoms): 53 to 715 s each on 16 vCPUs (AMD EPYC, Intel Xeon).", "r²SCAN+rVV10 single point on a slab in our DFT code, with a search for lower electronic states, 2 runs (96 to 106 atoms): 141 to 491 s each on 16 vCPUs (AMD EPYC, Intel Xeon).", "optB88-vdW single point on a slab in our DFT code, with a search for lower electronic states, 2 runs (96 to 106 atoms): 53 to 151 s each on 16 vCPUs (AMD EPYC, Intel Xeon).", "RPBE single point on a slab in our DFT code, with a search for lower electronic states, 2 runs (96 to 106 atoms): 56 to 125 s each on 16 vCPUs (AMD EPYC, Intel Xeon).", "searches for saddles and their ends with a learned potential, and not DFT (106 atoms): 8 s on one shared H100.", "rev-vdW-DF2 force constants of an adsorbate by finite differences in our DFT code, 2 runs (106 atoms): 666 to 914 s each on 16 vCPUs (Intel Xeon)."]}